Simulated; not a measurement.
{"formula": "Fr2AgAsI6", "space_group": "Fm-3m", "property": "relaxed structure and formation energy", "method": {"name": "r²SCAN+rVV10", "program": "our DFT code", "known_error": "On compounds with a large volume per atom in our tests, it missed measured formation enthalpies by 0.06 eV per atom and volumes by 1.7% on average."}, "notes": ["A learned potential took the relaxation's first steps, and DFT finished it. No distortion of lower symmetry was looked for, except any that an order of spins or orbitals brings, so the crystal may be unstable against one.", "The values with spin–orbit coupling rest on a further run, with no atom moved. All the others leave it out. In our tests on six compounds, our DFT code and VASP differed by 0.01 eV per atom on average in the coupling's effect on the formation energy.", "The hull is built from a list of measured and predicted phases of these elements, in the same method. Most of those were relaxed by a learned potential and then loosely by DFT, which in a few left the potential's cell as it was.", "Our list of phases has no other structure of this formula, so none was compared.", "Nearly all the compounds of Fr from which the hull is built are copies of like elements' compounds, so a missing competing phase is likelier than usual.", "Francium has no stable isotope, so this crystal is radioactive.", "r²SCAN+rVV10 puts Cu's and Ag's filled d levels too high, so such a compound's gap is typically 1 to 2 eV too narrow, and can close."], "caution": "Some of these results are doubtful; see the notes after them.", "structure": {"cell": {"a": 11.673}, "sites": [["Fr", "8c", 0.25, 0.25, 0.25], ["Ag", "4a", 0, 0, 0], ["As", "4b", 0.5, 0.5, 0.5], ["I", "24e", 0.2538, 0, 0]], "relaxed_in": "r²SCAN+rVV10", "before_relaxation": {"source": "a guess, made by putting other elements into a known structure and scaling its cell", "space_group": "Fm-3m", "cell": {"a": 11.858}, "sites": [["Fr", "8c", 0.25, 0.25, 0.25], ["Ag", "4a", 0, 0, 0], ["As", "4b", 0.5, 0.5, 0.5], ["I", "24e", 0.2493, 0, 0]]}}, "values": {"formation_energy_eV_per_atom": -0.863, "energy_above_hull_meV_per_atom": 17, "band_gap_eV": 0.45, "gap_is_direct": false, "least_direct_gap_eV": 1.31, "density_g_per_cm3": 5.81, "volume_Å3_per_atom": 39.77, "magnetic_order": "none", "formation_energy_with_spin_orbit_eV_per_atom": -0.852, "band_gap_with_spin_orbit_eV": 0.37, "least_direct_gap_with_spin_orbit_eV": 1.04, "dimensions_of_bonding": 3, "is_polar": false, "nearest_neighbours_Å": {"As–I": 2.87, "Ag–I": 2.96, "Fr–I": 4.13}, "neighbours": {"Fr": "12 I at 4.13 Å [FrI₁₂ cuboctahedron]", "Ag": "6 I at 2.96 Å [AgI₆ octahedron]", "As": "6 I at 2.87 Å [AsI₆ octahedron]", "I": "1 As at 2.87 Å, 1 Ag at 2.96 Å (As–I–Ag 180°) and 4 Fr at 4.13 Å"}, "lowest_mixture_of_other_formulas": [{"formula": "Fr3As2I9", "space_group": "P6_3/mmc", "share_of_atoms": 0.7, "formation_energy_eV_per_atom": -0.927, "structure_is_by_analogy": true}, {"formula": "FrAg2I3", "space_group": "Cmcm", "share_of_atoms": 0.3, "formation_energy_eV_per_atom": -0.771, "structure_is_by_analogy": true}], "energy_above_that_mixture_meV_per_atom": 17}, "notes_on_the_results": {"notes": ["With a gap as narrow as this crystal's, r²SCAN+rVV10 can put the wrong valley lowest, as it does in Ge.", "Through its 6 I, Ag shares corners with 6 As. Through its 6 I, As shares corners with 6 Ag. That count leaves out Fr.", "The formation energy is relative to bcc Fr (a calculated form, as the solid has never been made), fcc Ag, grey As and solid I₂.", "No moments survive from a start with parallel spins.", "The band gap is indirect, from X to L. The least direct gap lies at a point near k = (0.49, 0.46, 0.46). Here k is in the reciprocal axes of the conventional cell."]}, "run_times": {"relaxation_and_ground_state": ["The learned potential PET-MAD, first guess at the structure, which DFT may not use (10 atoms): 14 s on 4 vCPUs (Intel Xeon).", "Our DFT code, r²SCAN+rVV10 single point, 2 runs (10 atoms, 3×3×3 k-mesh): 27 s and 48 s (spin-polarised) on 4 vCPUs (Intel Xeon).", "Our DFT code, r²SCAN+rVV10 relaxation (10 atoms, 3×3×3 k-mesh, 5 steps): 1.8 min on 4 vCPUs (Intel Xeon).", "Our DFT code, r²SCAN+rVV10 relaxation (10 atoms, 5×5×5 k-mesh, 3 steps): 25 s on 16 vCPUs (Intel Xeon).", "Our DFT code, r²SCAN+rVV10 single point with band energies (10 atoms, 4×4×4 k-mesh, bands at 34 k-points): 48 s on 16 vCPUs (Intel Xeon).", "Our DFT code, r²SCAN+rVV10 single point with band energies, 3 runs (10 atoms, 4×4×4 k-mesh): from 46 s (bands at 29 k-points) to 49 s (bands at 21 k-points) on 4 vCPUs (Intel Xeon), summing to 2.4 min.", "Our DFT code, r²SCAN+rVV10+SOC single point with band energies (10 atoms, 3×3×3 k-mesh, bands at 8 k-points): 38 s on 16 vCPUs (AMD EPYC).", "Together these used 52 vCPU-minutes."]}}